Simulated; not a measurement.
{"property": "binding of a point defect to a dislocation", "host": "ZnO", "host_structure": "wurtzite", "dislocation": "threading mixed (a+c) dislocation", "burgers_vector": "1/3⟨11-23⟩, 6.13 Å long", "line": "[0001]", "glide_plane": "{1-100}", "form": "a bonding from a further search", "defect": "Cu in place of Zn", "series": ["Substitutes for Zn, and its vacancy, at the threading mixed (a+c) dislocation in ZnO, by defect", "Cu in place of Zn at the dislocations of ZnO, by dislocation"], "definition": "The defect's energy in the perfect crystal less that at its best place found at the core, each over the same cell without it, so that a positive value means attraction. The defect is defined by the atoms added and removed, and may take any shape. The main value has the Fermi level at the middle of each method's own gap, and on each side the charge that HSE06 makes stable there, among those found. The cores' own bands keep their filling.", "cell": "A periodic cell of 672 atoms, 10.4 Å long along the line, has two straight dislocations of opposite sign. Each lies 17 Å from the nearest other, and the cell was strained to cancel its mean stress, except along the line. One dislocation takes the defect.", "method": "Plane-wave PAW DFT in our DFT code, at 0 K, with no vibrations or spin–orbit coupling. Every run has a cutoff of 330 eV (the middle of its fade, and below the program's default for many elements) and Gaussian smearing of 0.01 eV. r²SCAN relaxed the structures, at its own lattice. The values in HSE06 and a dielectric-dependent r²SCAN hybrid (23.0% exact exchange, which is 1/ε∞ in r²SCAN) are single points on those. Each supercell's energy follows our DFT code's search for lower electronic states, magnetic ones included. The reference is a perfect supercell of 672 atoms with the same length along the line. Forces are under 0.02 eV/Å, at the k-point (¼, ¼, ¼). Charged cells have Kumagai and Oba's correction, with r²SCAN's static permittivity (a mean of 9.1), and the two cells are aligned by the potential at the atoms farthest from the cores. A charge counts only where our own test finds its carriers bound to the defect, and not spread through the cell or along a core. A carrier that only a hybrid's own relaxation would trap is missed.", "search": "At the core the learned potential PET-MAD made 65 relaxations, from unlike sites and from random leaps. At each charge of the main search another learned potential relaxed 45 starts. DFT relaxed 15 structures: the lowest of those and some sites picked for their strain or bonding, and at other charges its own lowest and some with a bond opened. The perfect crystal was searched likewise, with 6 in DFT.", "known_errors": "This kind of calculation missed its small check against measurements. In Si, r²SCAN binds neutral O 44% and neutral B 90% more strongly than measured, and neutral Au 53% more weakly, though measurements average over sites. A weaker check of sites, mostly against images of nitride alloys, passed with 9 of 10: in eight cases in GaN, AlN and diamond (four from one experiment) r²SCAN puts the solute on the observed side of the core, as its size alone would, and in GaN it picks the dislocation that gathers more Al, but not the one that gathers more Mg. Binding energies in other hosts, and the charge levels, are unchecked. In 15 repeats, a cell with 1.8 times the atoms changed r²SCAN's binding by 0.025 eV (3%) on average, and by up to 0.08 eV (20%) for a charged dopant in GaAs. In 5, a longer line changed it by 0.016 eV (1%) on average. In 29 random cases, two searches from different seeds, one twice as wide and neither with exchanges of atoms, gave main values within 0.05 eV in 25. For a vacancy and an interstitial in SiC they differed by 0.6 and 0.7 eV (19 and 66%). In 6 cases the energy at some charge differed by over 0.1 eV, so the other charges and the levels are less sure. On 67 bindings in 14 semiconductors, r²SCAN in VASP differed by 0.024 eV (2%) on average, and at most by 0.18 eV (43%), for Cu in InP. That leaves out five in which VASP ended in another spin state, and those in which it gave no value. In 58 tests of r²SCAN, PBEsol and RPBE on small cells, these settings gave forces within 0.5% of those at 600 eV with the default cores.", "charge": {"at_the_core": 0, "in_the_perfect_crystal": 0}, "binding_energy_eV": {"r²SCAN": 0.98, "HSE06": 0.86, "dielectric-dependent r²SCAN hybrid": 0.81}, "agreement": "All find attraction. They span 0.17 eV, or 19% of their mean size.", "by_charge": {"+3": {"r²SCAN at the core": "leaves holes in a band", "r²SCAN in the perfect crystal": "leaves holes in a band"}, "+1": {"r²SCAN at the core": "4 O at 1.86–1.96 Å, 0.0 μB, but not stable while the clean core is neutral, so the core itself may hold these carriers", "r²SCAN in the perfect crystal": "4 O at 1.92–1.95 Å, 2.0 μB"}, "0": {"r²SCAN at the core": "3 O at 1.84–1.88 Å, 1.0 μB", "r²SCAN in the perfect crystal": "4 O at 1.89–2.01 Å, 1.0 μB", "binding_eV": {"r²SCAN": 0.98, "HSE06": 0.86}}, "−1": {"r²SCAN at the core": "3 O at 1.89–2.05 Å, 0.0 μB, and metastable, as freeing carriers to a band gains 0.28 eV", "r²SCAN in the perfect crystal": "4 O at 1.97–2.06 Å, 0.0 μB, and metastable, as freeing carriers to a band gains 0.26 eV"}}, "charge_levels": {"about": "Transitions between the charges that count, in eV above the perfect crystal's valence edge, so with no shallow, hydrogen-like ones. HSE06 has only the charges that r²SCAN makes stable in or near its gap, at the core or in the crystal. The core's are given only within the window in which the clean core stays neutral, as judged by the clean array's bands and by opening or forming a bond to trap two carriers, with like trials of one. Here it's narrowed by a deeper trap, which separate runs found by relaxing a guest's charged form without the guest.", "r²SCAN": {"crystal's_gap": 1.26, "in_the_perfect_crystal": {"+1/0": 0.09}, "window": [0.11, 1.19], "at_the_core": "none found", "binding_eV_with_the_Fermi_level_at_the_window's_ends": [0.98, 0.98]}, "HSE06": {"crystal's_gap": 2.54, "in_the_perfect_crystal": {"+1/0": 0.07}, "window": [0.33, 2.45], "at_the_core": "none found", "binding_eV_with_the_Fermi_level_at_the_window's_ends": [0.86, 0.86]}}, "by_place": {"about": "r²SCAN's binding at each unlike place that it relaxed, with the charge −1 there and in the perfect crystal. It leaves out 1 where the defect didn't hold that charge or the other dislocation changed, which may be lower.", "columns": ["x from the core's middle (Å)", "y", "the clean site's volume (% over the crystal's)", "nearest atoms", "binding (eV)"], "rows": [[0.6, 3.5, 5.8, "3 O at 1.89–2.05 Å", 0.96], [1.2, -1.7, 0.6, "3 O at 1.85–2.30 Å", 0.77], [1.2, 1.0, -2.0, "4 O at 1.91–2.32 Å", 0.51], [0.4, -4.5, 7.2, "2 O at 1.94–1.96 Å", 0.48], [-0.4, 1.1, -8.4, "4 O at 1.93–2.37 Å", 0.28], [8.4, -9.9, 0.2, "4 O at 2.00–2.09 Å", 0.05, "between the dislocations"]]}, "structures_in_r²SCAN": {"about": "Of the main states. Atoms are given in Å from the guest, with z along the line, and at the core y normal to {1-100}. The crystal's nearest neighbours are 1.97 Å apart. A Löwdin charge depends on its basis, and suits only a comparison of the two places.", "clean_core": {"period_ang": 5.21, "in_5.21_ang_of_line": {"rings_of_3_4_5_or_7_atoms": {"4": 2}, "atoms_without_their_four_usual_neighbours": {"Zn bonded to 3 O": 1, "Zn bonded to 5 O": 1}}, "shortest_and_longest_bonds_ang": {"Zn–O": [1.88, 2.33]}, "least_and_greatest_bond_angle_deg": [82, 165]}, "at_the_core": {"ang_from_the_core's_middle": 3.5, "side": "the extra half-plane's (compressed)", "clean_site's_Voronoi_volume_percent_over_the_crystal's": 5.8, "clean_site's_neighbours": {"O": 3}, "electron's_potential_energy_at_the_clean_site_over_the_far_atoms'_eV": -0.89, "nearest_atoms": "3 O at 1.84–1.88 Å", "ang_off_its_site": 0.17, "host_atoms_that_moved_over_0.3_bonds": 0, "Lowdin_charge_e": 1.08, "moment_added_to_the_cell_muB": 1.0, "guest's_Hirshfeld_moment_muB": 0.58, "atoms": ["Cu 0.00 0.00 0.00", "O -0.37 -0.42 1.75", "O 1.21 0.71 -1.24", "O -1.71 0.66 -0.43", "Zn 1.34 0.55 2.08", "Zn 1.43 2.50 -0.43", "Zn -1.55 0.57 -2.40", "O 0.91 -2.76 0.52", "O 2.81 -0.21 0.99", "Zn -0.97 -2.57 1.27", "Zn 2.88 -0.33 -0.97", "Zn -1.71 2.54 0.13", "O 1.33 2.44 1.54", "Zn -3.14 -0.26 0.67", "Zn 0.83 -2.78 -1.45", "Zn -1.66 0.62 2.79", "O -2.72 -2.13 0.44", "O -0.28 -0.45 -3.46", "Zn 1.38 0.55 -3.17"]}, "in_the_perfect_crystal": {"nearest_atoms": "4 O at 1.89–2.01 Å", "ang_off_its_site": 0.03, "host_atoms_that_moved_over_0.3_bonds": 0, "Lowdin_charge_e": 1.22, "moment_added_to_the_cell_muB": 1.0, "guest's_Hirshfeld_moment_muB": 0.7, "relaxation_volume_from_the_cell's_pressure_ang3": -0.3, "atoms": ["Cu 0.00 0.00 0.00", "O 1.56 -0.90 -0.60", "O -0.01 1.90 -0.63", "O -1.65 -0.94 -0.63", "O -0.01 0.01 2.01", "Zn 1.57 -0.91 -2.60", "Zn 1.57 -2.78 0.03", "Zn 3.20 0.03 0.03", "Zn -1.65 -0.92 -2.60", "Zn -0.03 1.89 -2.60", "Zn 1.59 -0.92 2.63", "Zn -1.63 -0.92 2.61", "Zn -0.02 1.88 2.61", "O -0.03 0.02 -3.23", "Zn -1.65 -2.79 0.02", "Zn 1.59 2.82 0.02", "Zn -1.63 2.81 0.01", "Zn -3.25 0.01 0.01"]}}, "run_times": ["r²SCAN relaxation of the host alone in the dipole's cell, with a search for lower electronic states, in our DFT code (672 atoms): 1,126 s on 32 vCPUs (AMD EPYC).", "a search of a defect's sites and shapes, with the learned potential PET-MAD, 2 runs (672 atoms): 206 to 331 s each on 16 vCPUs (AMD EPYC, Intel Xeon).", "r²SCAN relaxation of the defect in the dipole's cell, with a search for lower electronic states, in our DFT code, 15 runs (672 atoms): 76 to 281 s each on one H100.", "relaxations with a learned potential, and not DFT, 8 runs (672 atoms): 4 to 30 s each on one shared H100.", "r²SCAN relaxation of the host after the guest has left, in the dipole's cell, with a search for lower electronic states, in our DFT code, 3 runs (672 atoms): 39 to 42 s each on one H100.", "HSE06 single point of the defect in the dipole's cell, with a search for lower electronic states, in our DFT code, 3 runs (672 atoms): 105 to 277 s each on one H100.", "HSE06 single point of the host alone in the dipole's cell, with a search for lower electronic states, in our DFT code (672 atoms): 87 s on one H100.", "r²SCAN relaxation of carriers that the clean core traps, in the dipole's cell, with a search for lower electronic states, in our DFT code, 6 runs (672 atoms): 1,038 to 6,710 s each on 32 vCPUs (AMD EPYC, Intel Xeon).", "dielectric-dependent r²SCAN hybrid single point of the defect in the dipole's cell, with a search for lower electronic states, in our DFT code (672 atoms): 218 s on one H100.", "dielectric-dependent r²SCAN hybrid single point of the host alone in the dipole's cell, with a search for lower electronic states, in our DFT code (672 atoms): 110 s on one H100.", "r²SCAN relaxation of the host alone in the perfect supercell, with a search for lower electronic states, in our DFT code (672 atoms): 620 s on 32 vCPUs (AMD EPYC).", "r²SCAN relaxation of the defect in the perfect supercell, with a search for lower electronic states, in our DFT code, 6 runs (672 atoms): 94 to 407 s each on one H100.", "HSE06 single point of the defect in the perfect supercell, with a search for lower electronic states, in our DFT code, 3 runs (672 atoms): 230 to 317 s each on one H100.", "HSE06 single point of the host alone in the perfect supercell, with a search for lower electronic states, in our DFT code (672 atoms): 86 s on one H200.", "dielectric-dependent r²SCAN hybrid single point of the defect in the perfect supercell, with a search for lower electronic states, in our DFT code (672 atoms): 448 s on one H100.", "dielectric-dependent r²SCAN hybrid single point of the host alone in the perfect supercell, with a search for lower electronic states, in our DFT code (672 atoms): 106 s on one H200."]}